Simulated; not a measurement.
{"formula": "Rb2YScTe4", "space_group": "P2/m", "property": "point defect", "of": {"defect": "Mg on Sc's site"}, "method": {"name": "r²SCAN+rVV10 supercell at one k-point, searched from several starting structures in PBEsol, corrected for its size, and set against HSE06's band edges", "program": "VASP 6.6.1, with our DFT code for the band edges and the permittivity, and pydefect 0.10.1 for the correction", "known_error": "Twenty-four acceptors' levels were 0.26 eV from measured ones on average, and mostly too deep; formation energies were 0.5 eV off for Schottky and Frenkel pairs, nearly all in halides, and a like calculation of neutral oxygen vacancies was 0.8 eV off."}, "notes": ["Charges from +1 to −1 were calculated, in a supercell of 48 atoms whose images lie 9.8 Å apart. There, at one mean-value k-point, away from Γ, VASP relaxed eight defect structures with PBEsol, and then, with r²SCAN+rVV10, the best at each charge that the defect held. A relaxation stops, often at its first step in the second functional, once it is predicted to gain under 4 meV more in the first or 8 meV in the second, and that gain is counted. One that runs out of steps may have up to 50 meV left. The size correction (after Kumagai and Oba) uses a static permittivity of 7.7 to 15.2 by axis.", "Only the nearest neighbours are listed, so longer bonds may be left out.", "The remaining notes are on the crystal's structure and ground state.", "The gap in r²SCAN+rVV10 is typically 20 to 30% too narrow, by our tests.", "With spin–orbit coupling a gap in r²SCAN+rVV10 is usually too narrow, so it needn't be nearer the real one than the gap without."], "structure": {"cell": {"a": 7.622, "b": 4.396, "c": 8.789, "beta": 106.77}, "sites": [["Rb", "1a", 0, 0, 0], ["Rb", "1e", 0.5, 0.5, 0], ["Y", "1f", 0, 0.5, 0.5], ["Sc", "1g", 0.5, 0, 0.5], ["Te", "2m", 0.2433, 0, 0.6993], ["Te", "2n", 0.2786, 0.5, 0.306]], "relaxed_in": "r²SCAN+rVV10", "starting_structure": "a calculated one from the Alexandria database"}, "values": {"host_band_gap_eV": 1.76, "stable_charges": [0, -1], "transition_levels": [{"charges": "0/-1", "above_valence_band_eV": 0.04, "below_conduction_band_eV": 1.72, "kind": "shallow acceptor"}], "formation_energy_with_fermi_level_at_valence_band_top_eV": {"0": 1.0, "-1": 1.04}, "formation_energy_with_fermi_level_in_mid_gap_eV": 0.16, "growth_for_these_energies": {"favours_the_defect": "most", "chemical_potentials_from_elements_at_0_K_eV": {"Mg": -2.07, "Sc": -3.68}, "in_equilibrium_with": ["the phases into which the crystal would decompose, in its place", "solid RbScTe₂ (structure by analogy)", "solid Rb₂Te₃ from the Materials Project", "solid Rb₂Te₅ from the Materials Project", "solid Rb₂Mg₃Te₄ (structure by analogy)"]}}, "ground_state": {"method": "r²SCAN+rVV10", "program": "our DFT code", "energy_above_hull_meV_per_atom": 8, "magnetic_order": "none"}, "notes_on_the_results": {"notes": ["Aligned by the mean electrostatic potential, HSE06's valence-band top lies 0.20 eV below r²SCAN+rVV10's, and its conduction-band bottom 0.25 eV above r²SCAN+rVV10's, whose gap is 1.31 eV with the supercell's settings. These values leave out spin–orbit coupling, which narrows the ground state's gap by 0.29 eV. Unless it is said below, a deep level stays put while those edges move, so its depth changes by that edge's shift.", "The level (0/−1) is shallow: no deeper state of its hole was found by a search that began in PBEsol, and a hydrogen-like model with a calculated band mass of 0.48 free-electron masses binds it by roughly 0.045 eV.", "At a charge of −1, it has 6 Te at 3.03 to 3.06 Å, where Sc had 6 Te at 2.98 Å.", "These energies put the crystal 8 meV per atom above its competing phases of other formulas, which is within the functional's error, so it is taken as level with them, which narrows the chemical potentials' range or fixes them.", "With the Fermi level less than 0.72 eV below the conduction-band bottom its energy is below zero, so it would form until it had pushed the Fermi level back."]}, "run_times": {"this_property": ["Our DFT code, r²SCAN single point, 2 runs (8 atoms): 12 s (36 k-points) and 16 s (140 k-points) on 4 vCPUs (Intel Xeon).", "Our DFT code, r²SCAN single point with band energies (8 atoms, 36 k-points, bands at 96 k-points): 5 s on 16 vCPUs (AMD EPYC).", "Our DFT code, r²SCAN single point with band energies, 2 runs (8 atoms): 12 s (36 k-points, bands at 21 k-points) and 15 s (72 k-points, bands at 4 k-points) on 4 vCPUs (Intel Xeon).", "Our DFT code, HSE06 single point with band energies (8 atoms, 48 k-points, bands at 2 k-points): 2.4 min on 16 vCPUs (Intel Xeon).", "Our DFT code, r²SCAN DFPT Γ-point phonons, permittivity and Born charges with their ground state (8 atoms, 80 k-points, further k-points of its own for the field's response): 43 s on 16 vCPUs (AMD EPYC).", "pydefect, finite-size charge corrections, 10 runs: 2 to 7 s each on 4 vCPUs (AMD EPYC), summing to 33 s.", "Its runs, timed or not, include those on the perfect crystal, and any on an element, but not those behind its hull of competing phases."]}}